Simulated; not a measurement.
{"formula": "Ta4Pd2N", "space_group": "Fd-3m", "property": "relaxed structure and formation energy", "method": {"name": "r²SCAN", "program": "dft", "known_error": "On alloys and other crystals with few anions or none in our tests, it missed measured formation enthalpies by 0.05 eV per atom and volumes by 1.5% on average. Its competing phases and elements may have used any of our builds. Put on one zero, their energies agreed within 0.13 meV per atom in nine of ten, but about one magnetic run in fifty ended in another state."}, "notes": ["A learned potential took the relaxation's first steps, and DFT finished it. No distortion of lower symmetry was looked for, except any that an order of spins or orbitals brings, so the crystal may be unstable against one.", "The values with spin–orbit coupling rest on a further run, with no atom moved. All the others leave it out.", "The hull is built from a list of measured and predicted phases of these elements, in the same method. Most of those were relaxed by a learned potential and then loosely by DFT, which in a few left the potential's cell as it was.", "In our tests the cohesive energies of 22 transition metals missed by 0.4 eV per atom on average, and a compound carries its elements' errors in proportion.", "The states at the Fermi level are averaged over about 0.1 eV.", "A label such as Ta1 counts that element's sites, in the structure's order.", "The formation energy is relative to bcc Ta, fcc Pd (ferromagnetic in r²SCAN, unlike the real metal; the moments lower that metal by about 10 meV per Pd atom) and N₂ molecules.", "Our list of phases has no other structure of this formula, so none was compared."], "values": {"formation_energy_eV_per_atom": -0.617, "energy_above_hull_meV_per_atom": 40, "cohesive_energy_eV_per_atom": 7.02, "band_gap_eV": 0.0, "states_at_fermi_level_per_eV_per_atom": 0.53, "unenhanced_sommerfeld_coefficient_mJ_per_K2_per_mol_of_atoms": 1.24, "density_g_per_cm3": 15.01, "volume_Å3_per_atom": 15.02, "magnetic_order": "none", "formation_energy_with_spin_orbit_eV_per_atom": -0.62, "band_gap_with_spin_orbit_eV": 0.0, "states_at_fermi_level_with_spin_orbit_per_eV_per_atom": 0.54, "dimensions_of_bonding": 3, "is_polar": false, "nearest_neighbours_Å": {"Ta–N": 2.2, "Ta–Pd": 2.58}, "neighbours": {"Ta1": "6 Pd at 2.58 Å and 6 Ta at 3.14 Å [icosahedron]", "Ta2": "2 N at 2.20 Å (146° apart), 4 Pd (2 at 2.80 and 2 at 3.15 Å) and 10 Ta (4 at 3.01, 2 at 3.14 and 4 at 3.20 Å)", "Pd": "9 Ta (3 at 2.58, 3 at 2.80 and 3 at 3.15 Å) and 3 Pd at 2.81 Å", "N": "6 Ta at 2.20 Å [NTa₆ octahedron, angles 87 to 93°]"}, "lowest_mixture_of_other_formulas": [{"formula": "TaPd", "space_group": "P4/nmm", "share_of_atoms": 0.571, "formation_energy_eV_per_atom": -0.374, "structure_is_from": "the Materials Project"}, {"formula": "Ta2N", "space_group": "P-31m", "share_of_atoms": 0.429, "formation_energy_eV_per_atom": -1.035, "structure_is_from": "the Materials Project"}], "energy_above_that_mixture_meV_per_atom": 40}, "structure": {"origin_choice": 2, "cell": {"a": 11.894}, "sites": [["Ta", "16c", 0, 0, 0], ["Ta", "48f", 0.4458, 0.125, 0.125], ["Pd", "32e", 0.2086, 0.2086, 0.2086], ["N", "16d", 0.5, 0.5, 0.5]], "relaxed_in": "r²SCAN", "before_relaxation": {"source": "a guess, made by putting other elements into another crystal's structure, and relaxing or resizing it with learned potentials", "space_group": "Fd-3m", "origin_choice": 2, "cell": {"a": 11.877}, "sites": [["Ta", "16c", 0, 0, 0], ["Ta", "48f", 0.4447, 0.125, 0.125], ["Pd", "32e", 0.2098, 0.2098, 0.2098], ["N", "16d", 0.5, 0.5, 0.5]]}}, "notes_on_the_results": {"notes": ["The relaxed crystal is itself among the listed phases, one built by analogy with a form of Ta₄Ni₂N.", "No lower state came from starting with parallel or opposed spins."]}, "run_times": {"relaxation_and_ground_state": ["The learned potential PET-MAD, first guess at the structure, which DFT may not use (28 atoms): 12 s on 4 vCPUs (AMD EPYC).", "r²SCAN single point, 3 runs (28 atoms): from 18 s (5×5×5 k-mesh, light settings) to 25 s (3×3×3 k-mesh, spin-polarised) on 4 vCPUs (Intel Xeon), summing to 63 s.", "r²SCAN single point, 11 runs: from 6 s (28 atoms, 5×5×5 k-mesh, spin-polarised, light settings) to 92 s (56 atoms, 54 k-points, spin-polarised, light settings) on 16 vCPUs, summing to 5.8 min.", "r²SCAN relaxation (28 atoms, 5×5×5 k-mesh, 5 steps): 18 s on 16 vCPUs (Intel Xeon).", "r²SCAN single point with band energies (28 atoms, 5×5×5 k-mesh, bands at 29 k-points): 18 s on 16 vCPUs (Intel Xeon).", "r²SCAN single point with density of states (28 atoms, 4×4×4 k-mesh, 8×8×8 k-mesh for the density of states): 21 s on 16 vCPUs (Intel Xeon).", "r²SCAN+SOC single point with density of states (28 atoms, 4×4×4 k-mesh, 8×8×8 k-mesh for the density of states): 67 s on 16 vCPUs (Intel Xeon).", "Together these used 2.2 vCPU-hours."]}}